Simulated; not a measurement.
{"formula": "C16H21NO2", "space_group": "P2_1", "property": "band gap", "method": {"name": "HSE06, without phonons or spin–orbit coupling, but for the values that name the coupling", "program": "dft", "known_error": "In our tests on crystals of molecules or rare-gas atoms, HSE06's gap was 2 to 4.6 eV narrower than our G₀W₀'s and 3.8 narrower than one measured band gap, though 0.3 above one edge of absorption."}, "notes": ["Coordinates of k are in the reciprocal axes of the conventional cell."], "values": {"band_gap_eV": 4.88, "gap_type": "indirect", "valence_top_at": "zone-boundary point k = (0, 0.5, 0.5)", "conduction_bottom_at": "zone-boundary point k = (0, 0, 0.5)", "least_direct_gap_eV": 4.97, "least_direct_gap_at": "zone-boundary point k = (0, 0, 0.5)", "band_gap_with_spin_orbit_eV": 4.88}, "structure": {"cell": {"a": 10.827, "b": 5.252, "c": 11.688, "beta": 98.01}, "sites": [["C", "2a", 0.017, 0, 0.1087], ["C", "2a", 0.0144, 0.9483, 0.7727], ["C", "2a", 0.1049, 0.3651, 0.2147], ["C", "2a", 0.102, 0.5842, 0.8788], ["C", "2a", 0.1207, 0.1402, 0.1559], ["C", "2a", 0.1188, 0.8092, 0.8194], ["C", "2a", 0.1359, 0.5326, 0.5517], ["C", "2a", 0.2097, 0.7807, 0.554], ["C", "2a", 0.2301, 0.8612, 0.4328], ["C", "2a", 0.2493, 0.9021, 0.8099], ["C", "2a", 0.3159, 0.9607, 0.93], ["C", "2a", 0.3347, 0.7728, 0.6332], ["C", "2a", 0.4274, 0.5702, 0.6067], ["C", "2a", 0.4492, 0.6649, 0.8128], ["C", "2a", 0.4802, 0.0534, 0.281], ["C", "2a", 0.4866, 0.4006, 0.1307], ["H", "2a", 0.0286, 0.8257, 0.062], ["H", "2a", 0.0267, 0.1245, 0.7272], ["H", "2a", 0.0409, 0.563, 0.5084], ["H", "2a", 0.1308, 0.464, 0.6391], ["H", "2a", 0.1416, 0.8849, 0.3765], ["H", "2a", 0.1538, 0.9296, 0.5881], ["H", "2a", 0.1857, 0.4764, 0.2495], ["H", "2a", 0.1829, 0.4749, 0.9158], ["H", "2a", 0.2139, 0.0747, 0.1476], ["H", "2a", 0.1774, 0.384, 0.5038], ["H", "2a", 0.243, 0.0828, 0.7614], ["H", "2a", 0.2801, 0.0422, 0.4339], ["H", "2a", 0.2694, 0.1129, 0.9705], ["H", "2a", 0.285, 0.7191, 0.3935], ["H", "2a", 0.3229, 0.7936, 0.9865], ["H", "2a", 0.3785, 0.9633, 0.6274], ["H", "2a", 0.3784, 0.3896, 0.5888], ["H", "2a", 0.3972, 0.1678, 0.2863], ["H", "2a", 0.4448, 0.5292, 0.8833], ["H", "2a", 0.4492, 0.8594, 0.2602], ["H", "2a", 0.4732, 0.6187, 0.5321], ["O", "2a", 0.3782, 0.4579, 0.1302], ["O", "2a", 0.4401, 0.0549, 0.9226], ["N", "2a", 0.3223, 0.7167, 0.7539]], "relaxed_in": "r²SCAN+rVV10", "starting_structure": "a measured one from the Crystallography Open Database"}, "ground_state": {"method": "r²SCAN+rVV10", "program": "dft", "energy_above_hull_meV_per_atom": 142, "band_gap_eV": 3.8, "magnetic_order": "none"}, "notes_on_the_results": {"notes": ["Spin–orbit coupling doesn't change the gap in r²SCAN on this structure, and so is taken not to change HSE06's.", "The remaining notes are on the crystal's structure and ground state.", "Its volume ends 8% smaller than in the measured structure from which it began. The calculation leaves out thermal and zero-point expansion."]}, "run_times": {"this_property": ["HSE06 single point with band energies (80 atoms, 8 k-points, bands at 6 k-points): 73 s on 32 vCPUs (Intel Xeon).", "r²SCAN single point, 2 runs (80 atoms): 15 s (16 k-points) and 41 s (72 k-points) on 16 vCPUs (Intel Xeon).", "r²SCAN single point with band energies, 2 runs (80 atoms, 16 k-points): 67 s (bands at 36 k-points) and 72 s (bands at 68 k-points) on 16 vCPUs (Intel Xeon).", "r²SCAN+SOC single point with band energies (80 atoms, 16 k-points, with a search for the band edges over many further k-points): 5.2 min on 16 vCPUs (Intel Xeon).", "Together these used 2.9 vCPU-hours.", "Of these, the runs added for a study of the band edges with spin–orbit coupling (methods run: r²SCAN, r²SCAN+SOC) used 2.3 vCPU-hours.", "A calculation may also rest on runs that weren't added for it."]}}